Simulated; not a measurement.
{"material": "amorphous Ge₈₆Ti₁₄ oxide", "family": "optical oxide films and glasses", "design": {"base": "Ge", "second": "Ti", "second_percent": 14, "third": null, "third_percent": 0, "fourth": null, "fourth_percent": 0}, "nominal_atomic_percent": {"Ge": 28.67, "O": 66.67, "Ti": 4.67}, "method": "One cell of this glass, which learned potentials quenched from the melt and DFT then relaxed. One cell's values scatter about the glass's. Springs kept the hot anions from pairing. So fast a quench leaves more disorder than a real glass has, and the composition may really crystallise or unmix. VASP then calculated the cells in r²SCAN+rVV10 at one k-point, without spin. A cell counts as relaxed if no force is over 0.15 eV/Å. A learned potential proposes how the ions follow a strain or a field, and directions in which it slides are pinned. That can leave one cell's modulus a fifth too high. The moduli are Voigt's averages, an upper bound. Neighbours are counted within 1.32 times the cation's usual distance to its three nearest anions, and their means are over the cations. The mean bond length averages each kind of bond's median. The formation energy is from the elements' crystals and molecules, whose runs had their own cutoff and k-meshes, with no correction. The electrons' responses are plain r²SCAN's. The spectrum is of independent electrons on a finer mesh, with the empty bands raised by HSE06's shift. Tauc's line is fitted where α is 30,000 to 200,000 per cm, and no gap is given where it ends well below the cells' lowest transitions. The index is at 633 nm, from ε∞ in a finite field, with that spectrum's dispersion.", "check_against_measurements": {"summary": "Against measurements on dense films and bulk glasses of oxides and oxynitrides, this method's mean error, and its root-mean-square error in a change, were: density 1% low and 5% (45 cases); Young's modulus 18% low and 21% (29 cases); index 1% high and 3% (34 cases); dielectric constant κ 3% low and 37% (76 cases); Tauc gap 13% low and 23% (31 cases, and 1 with no value). Over amorphous materials of all sorts, they were 1% high and 2% for 50 bond lengths, and 1% high and 13% for 53 coordination numbers. No formation energy or thermal conductivity was compared.", "properties": {"density": {"bar": "met", "least_change_taken_as_resolved": "12%"}, "Young's modulus": {"bar": "missed, with an error in a change of 21% (23% among films), against a bar of 11% and 64% for predicting no change", "least_change_taken_as_resolved": "26%"}, "refractive index": {"bar": "missed, with an error in a change of 4.1% among films, against a bar of 3.5% and 19% for predicting no change", "least_change_taken_as_resolved": "7%"}, "dielectric constant κ": {"bar": "missed, with an error in a change of 37% (45% among films), against a bar of 15% and 90% for predicting no change", "least_change_taken_as_resolved": "57%"}, "Tauc gap": {"bar": "missed, with an error in a change of 23%, against a bar of 9% and 39% for predicting no change", "least_change_taken_as_resolved": "26%"}, "mean bond length": {"bar": "missed, with an error in a change of 2.7% among films, against a bar of 2% and 22% for predicting no change", "least_change_taken_as_resolved": "4%"}, "mean coordination number": {"bar": "missed, with an error in a change of 13% (15% among films), against a bar of 10% and 69% for predicting no change", "least_change_taken_as_resolved": "17%"}}}, "atoms_in_the_cell": {"Ge": 28, "O": 66, "Ti": 5}, "density_g_per_cm3": 3.692, "youngs_modulus_gpa": 57.22, "mean_coordination": 4.121, "mean_bond_length_angstrom": 1.768, "formation_energy_ev_per_atom": -1.943, "bulk_modulus_gpa": 36.712, "shear_modulus_gpa": 23.068, "failures": [], "structure_from_the_learned_potential": {"cubic_cell_side_angstrom": 11.52, "positions_angstrom": {"Ge": [[10.083, 0.138, 3.772], [7.83, 0.935, 10.64], [5.14, 3.345, 1.988], [11.347, 2.579, 8.567], [2.783, 10.685, 0.431], [9.524, 5.136, 1.002], [4.068, 10.922, 3.289], [2.337, 2.108, 3.243], [6.215, 7.085, 10.602], [3.035, 2.319, 6.196], [1.15, 6.794, 8.55], [2.516, 4.153, 8.556], [7.245, 8.321, 7.787], [8.738, 3.975, 9.748], [4.861, 4.414, 10.575], [7.752, 0.708, 5.447], [0.232, 0.204, 10.472], [0.841, 9.301, 6.755], [0.719, 6.041, 0.035], [2.614, 11.342, 8.119], [3.102, 7.847, 10.73], [11.186, 8.76, 3.95], [6.117, 9.435, 4.987], [4.584, 1.087, 10.226], [6.37, 0.371, 1.351], [0.287, 3.009, 0.872], [11.452, 2.789, 5.191], [7.657, 5.255, 6.963]], "O": [[2.752, 0.509, 3.756], [9.041, 9.313, 1.514], [3.384, 10.064, 1.946], [1.922, 7.253, 0.371], [10.496, 7.168, 4.222], [11.177, 10.397, 7.357], [10.875, 4.122, 4.267], [1.26, 4.393, 0.369], [10.044, 10.033, 4.428], [0.321, 7.749, 7.396], [1.525, 2.788, 8.987], [6.17, 5.412, 9.931], [10.571, 0.113, 2.118], [10.476, 10.576, 10.835], [6.406, 8.299, 9.342], [1.561, 5.325, 7.701], [4.414, 2.3, 5.167], [1.067, 10.888, 0.481], [8.119, 4.04, 8.119], [3.387, 9.559, 10.779], [0.129, 9.002, 2.294], [0.266, 1.823, 11.156], [11.183, 3.039, 6.874], [6.083, 4.845, 6.298], [6.157, 8.391, 6.399], [11.166, 1.161, 4.701], [4.96, 4.595, 0.784], [9.041, 0.548, 6.596], [10.868, 0.938, 8.922], [7.121, 7.422, 0.531], [1.683, 11.336, 9.565], [8.438, 0.722, 3.836], [7.871, 2.661, 10.478], [8.766, 5.451, 2.542], [7.976, 6.735, 7.784], [3.526, 0.739, 0.069], [1.017, 9.04, 5.035], [5.988, 3.9, 3.407], [4.819, 2.783, 9.91], [8.633, 5.268, 5.507], [3.567, 3.54, 7.3], [8.385, 0.075, 9.297], [10.836, 6.312, 1.03], [4.436, 9.76, 4.53], [6.09, 0.369, 10.787], [5.488, 0.384, 2.932], [4.198, 0.355, 8.674], [6.574, 10.995, 5.665], [10.16, 3.502, 1.154], [0.864, 2.306, 2.376], [2.445, 9.821, 7.3], [8.676, 5.24, 10.983], [10.458, 3.731, 9.516], [7.156, 2.327, 5.661], [3.321, 4.953, 9.875], [2.191, 0.962, 6.824], [8.076, 0.567, 0.824], [6.283, 10.102, 1.223], [4.571, 7.095, 11.201], [3.472, 3.126, 2.481], [2.603, 7.597, 9.081], [0.169, 6.319, 9.912], [8.524, 9.479, 7.675], [1.795, 2.83, 4.901], [6.966, 8.743, 3.622], [5.907, 2.097, 1.087]], "Ti": [[10.666, 10.108, 1.163], [9.704, 5.552, 4.126], [9.52, 10.99, 7.953], [5.874, 3.437, 5.158], [7.35, 8.79, 1.774]]}}, "structure_relaxed_by_dft": {"cubic_cell_side_angstrom": 11.44, "positions_angstrom": {"Ge": [[9.99, 0.126, 3.719], [7.812, 0.884, 10.558], [5.142, 3.347, 1.998], [11.283, 2.568, 8.506], [2.771, 10.61, 0.422], [9.4, 5.126, 1.008], [4.025, 10.824, 3.278], [2.315, 2.095, 3.189], [6.23, 7.035, 10.544], [3.004, 2.299, 6.136], [1.089, 6.769, 8.506], [2.498, 4.128, 8.504], [7.247, 8.269, 7.759], [8.695, 3.945, 9.68], [4.851, 4.401, 10.495], [7.662, 0.728, 5.399], [0.215, 0.184, 10.39], [0.871, 9.245, 6.664], [0.684, 6.049, 0.067], [2.612, 11.248, 8.048], [3.103, 7.793, 10.647], [11.118, 8.682, 3.894], [6.054, 9.359, 5.007], [4.559, 1.081, 10.158], [6.374, 0.358, 1.374], [0.242, 3.002, 0.852], [11.357, 2.776, 5.129], [7.583, 5.213, 6.947]], "O": [[2.685, 0.481, 3.704], [8.984, 9.205, 1.569], [3.37, 9.952, 1.923], [1.935, 7.221, 0.398], [10.398, 7.119, 4.216], [11.17, 10.394, 7.262], [10.788, 4.113, 4.2], [1.217, 4.382, 0.33], [9.971, 9.946, 4.393], [0.286, 7.723, 7.325], [1.553, 2.718, 8.913], [6.154, 5.388, 9.807], [10.5, 0.094, 2.069], [10.386, 10.443, 10.726], [6.463, 8.302, 9.342], [1.455, 5.264, 7.696], [4.378, 2.256, 5.097], [1.052, 10.807, 0.47], [8.085, 3.962, 8.047], [3.392, 9.512, 10.665], [0.158, 8.896, 2.237], [0.234, 1.807, 11.065], [11.102, 3.03, 6.815], [5.977, 4.849, 6.341], [6.099, 8.314, 6.421], [11.081, 1.146, 4.643], [4.986, 4.59, 0.778], [8.998, 0.575, 6.505], [10.757, 0.934, 8.864], [7.116, 7.308, 0.579], [1.677, 11.254, 9.49], [8.328, 0.692, 3.77], [7.856, 2.614, 10.411], [8.614, 5.43, 2.536], [7.972, 6.676, 7.778], [3.504, 0.762, 0.094], [1.057, 8.964, 4.947], [5.902, 3.973, 3.438], [4.819, 2.77, 9.82], [8.507, 5.203, 5.455], [3.535, 3.556, 7.208], [8.281, 0.032, 9.171], [10.731, 6.29, 1.094], [4.375, 9.659, 4.528], [6.054, 0.359, 10.762], [5.442, 0.377, 2.933], [4.196, 0.358, 8.595], [6.488, 10.937, 5.676], [10.027, 3.482, 1.136], [0.817, 2.316, 2.365], [2.486, 9.721, 7.224], [8.6, 5.241, 10.882], [10.428, 3.75, 9.459], [7.099, 2.358, 5.616], [3.294, 4.929, 9.829], [2.155, 0.939, 6.755], [8.087, 0.493, 0.813], [6.261, 9.999, 1.261], [4.578, 7.052, 11.126], [3.447, 3.085, 2.384], [2.588, 7.523, 9.003], [0.085, 6.417, 9.893], [8.542, 9.394, 7.545], [1.777, 2.832, 4.845], [6.931, 8.655, 3.668], [6.01, 2.118, 1.162]], "Ti": [[10.583, 9.995, 1.131], [9.595, 5.516, 4.096], [9.488, 10.928, 7.85], [5.787, 3.464, 5.168], [7.299, 8.677, 1.821]]}}, "run_times": ["melt and quench on the learned potential PET-MAD-S 1.6 (with VASP's single points, to correct its pressure), 6 runs (99 to 102 atoms): 6,159 to 11,941 s each on 4 vCPUs (AMD EPYC, Intel Xeon).", "r²SCAN+rVV10 relaxation in VASP, 6 runs (99 to 102 atoms): 1,072 to 2,729 s each on 16 vCPUs (AMD EPYC, Intel Xeon).", "r²SCAN response to a field in VASP, 4 runs (99 to 102 atoms): 2,887 to 5,015 s each on 16 vCPUs (AMD EPYC).", "r²SCAN response to a field in VASP (again, by damped steps, as the Born charges had missed their sum rule), 3 runs (99 to 102 atoms): 2,567 to 3,823 s each on 16 vCPUs (AMD EPYC, Intel Xeon).", "r²SCAN+rVV10 force constants in VASP, 4 runs (99 to 102 atoms): 1,531 to 2,238 s each on 16 vCPUs (AMD EPYC).", "r²SCAN+rVV10 elastic constants in VASP, 6 runs (99 to 102 atoms): 2,401 to 3,659 s each on 16 vCPUs (AMD EPYC, Intel Xeon).", "HSE06 levels in VASP, 4 runs (99 to 102 atoms): 272 to 546 s each on 16 vCPUs (AMD EPYC, Intel Xeon).", "r²SCAN optical spectrum in VASP, 4 runs (99 to 102 atoms): 766 to 1,309 s each on 16 vCPUs (AMD EPYC, Intel Xeon)."]}